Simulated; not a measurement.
{"formula": "Ti3NbC2P2", "space_group": "P3m1", "property": "orbital make-up of the electronic states", "method": {"name": "r²SCAN, with Löwdin's projections of the states", "program": "our DFT code", "known_error": "In our tests on 61 crystals, our DFT code and VASP agreed within 0.05 eV on a centre and 1 point on a share nine times in ten, but another choice of orbitals often changes a share by 10 to 60% of itself, and typically moves a centre by 0.1 eV, or by 0.3 for an early metal's d and 0.7 for a metal's p."}, "notes": ["Our DFT code projects the states on free atoms' orbitals, made orthogonal by Löwdin's method, and our own script averages over energy, so counts and shares are approximate.", "A shell's centre is the mean energy of the middle 80% of its filled states, over all its element's atoms, and its marks are the means around their 10% and 90% points. Its count includes its share of the bonds, so a formally empty shell has one too.", "Energies are from the Fermi level, and states are counted down to −17 eV. A shell may have gaps between its marks, so its centre is a mean and needn't be a level. Weight in a distant band can pull a mark far out, and the centre too.", "Densities of states are of both spins, and are converged to about 5%, except beside narrow peaks and in dips. Those at the Fermi level are averaged over about 0.1 eV, so beside a steep edge they take in its tail.", "The rest of the states lies in shells that aren't named, such as most elements' outer s, or in no orbital, as between the atoms. Most metals' empty p shells aren't projected on, so their neighbours' counts and shares take in part of that weight."], "values": {"filled_shells": {"Ti 3d": {"electrons_per_atom": 2.8, "centre_eV": -2.67, "lower_mark_eV": null, "upper_mark_eV": -0.4}, "Nb 4d": {"electrons_per_atom": 4.1, "centre_eV": null, "lower_mark_eV": null, "upper_mark_eV": -0.5}, "C 2p": {"electrons_per_atom": 3.3, "centre_eV": -3.45, "lower_mark_eV": -5.2, "upper_mark_eV": -2.1}, "P 3p": {"electrons_per_atom": 3.7, "centre_eV": -3.42, "lower_mark_eV": -5.6, "upper_mark_eV": -1.1}}, "states_at_the_fermi_level_per_eV_per_atom": 0.4, "mean_states_per_eV_per_atom_in_ranges_from_the_fermi_level": {"−1.5 to 0 eV": 0.4, "−0.3 to 0 eV": 0.5, "0 to 0.3 eV": 0.28, "0 to 1.5 eV": 0.32}, "shares_at_the_fermi_level_percent": {"Ti 3d": 58, "Nb 4d": 22, "P 3p": 10, "C 2p": 5, "the rest": 4}, "states_at_the_fermi_level_per_eV_per_atom_of_its_element": {"Ti 3d": 0.61, "Nb 4d": 0.71, "C 2p": 0.081, "P 3p": 0.16}}, "structure": {"cell": {"a": 3.216, "c": 11.463}, "sites": [["Ti", "1a", 0, 0, 0], ["Ti", "1a", 0, 0, 0.2928], ["Ti", "1b", "1/3", "2/3", 0.4943], ["Nb", "1b", "1/3", "2/3", 0.7943], ["C", "1c", "2/3", "1/3", 0.3936], ["C", "1c", "2/3", "1/3", 0.9024], ["P", "1a", 0, 0, 0.642], ["P", "1b", "1/3", "2/3", 0.1468]], "relaxed_in": "r²SCAN", "starting_structure": "a calculated one from the Open Quantum Materials Database"}, "ground_state": {"method": "r²SCAN", "program": "our DFT code", "energy_above_hull_meV_per_atom": 8, "magnetic_order": "none"}, "notes_on_the_results": {"notes": ["Part of Nb 4d lies far down, among the s bands, which pull its lower mark down to −8.9 eV, and can pull its centre too, which comes out at −3.47 eV, so neither is given as a value.", "Part of Ti 3d lies far down, among the s bands, which pull its lower mark down to −7.4 eV, so that isn't given as a value.", "Within 1.5 eV of the Fermi level the density of states, per eV and atom and averaged over about 0.1 eV, is highest (0.60) at −0.35 eV. It stays above half of that from −0.97 to +0.13 eV. Within 1.5 eV of the Fermi level it is lowest (0.15) at +0.40 eV."]}, "run_times": {"this_property": ["Our DFT code, r²SCAN single point with density of states (8 atoms, 507 k-points, 3,174-point k-mesh for the density of states): 20 s on 16 vCPUs (AMD EPYC)."]}}